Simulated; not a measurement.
{"series": "Capture at the (-1/-2) level of defects on a site of Mo in bulk 2H-MoS₂", "what_changes": "the atom that is put in", "about": "These values are gathered from the members' own records, and the series may have further members that aren't given here. A pair of members is compared in the methods that have both. The methods disagree on it if two put it in opposite orders, each by more than any stated margin, and it's otherwise too close to tell if one is within that margin. Signs are counted likewise. A percentage is null where the mean size is within the margin. Agreement between methods doesn't show that they're right.", "quantities": [{"quantity": "the level above the valence band, in eV", "methods_and_checks": ["DFT, in supercells of 120 to 224 sites, with the screened hybrid HSE06, r²SCAN with 1/ε∞ of exact exchange (DD-r²SCAN), the middle-range hybrid HISS and plain r²SCAN. Each has its own band edges and its own curves, along the line between the two charges' minima. A small v is a vacancy. HSE06's levels passed their lab check, missing 55 measured ones, mostly in Si, Ge and GaN, by 0.13 eV on average (10% of the gap), while HISS's and r²SCAN's failed it. HSE06's differences within a host missed by 0.14 eV, nearly their own mean size, its only three in oxides were about 0.4 eV too shallow, and no gate oxide or silicon nitride was checked."]}, {"quantity": "the mean of the two charges' relaxation energies, in eV", "methods_and_checks": ["DFT, in supercells of 120 to 224 sites, with the screened hybrid HSE06, r²SCAN with 1/ε∞ of exact exchange (DD-r²SCAN), the middle-range hybrid HISS and plain r²SCAN. Each has its own band edges and its own curves, along the line between the two charges' minima. A small v is a vacancy. These missed their lab check: 20 in HSE06, mostly in GaN, were too large by 0.17 eV on average (53% of their mean), as an offset and not a factor, though changes within a host were good to 28%."]}]}